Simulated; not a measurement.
{"material": "amorphous Y₀.₈Al₀.₂O₁.₅ on 4H-SiC", "family": "amorphous insulators on GaN and silicon carbide", "design": {"channel": "4H-SiC", "host": "Y", "guest": "Al", "share": 0.2, "nitrogen": 0}, "what": "one cell of amorphous Y₀.₈Al₀.₂O₁.₅", "formula": "Al8Y32O60", "method": "Quenched from the melt with the learned potential PET-MAD, which also gave the vibrations, and relaxed with its cell in r²SCAN (our DFT code). The gap with vibrations is from one snapshot, so its difference from the gap at rest is noisy. A gap is at Γ. It passes over one filled level for every 20 anions, and up to as many empty ones that are spread over fewer than ten atoms. The optical permittivity is from r²SCAN in VASP.", "check_against_measurements": {"summary": "Barriers for holes were compared with 18 photoemission values from three groups, mostly of simple oxides on GaN. A change of insulator within one group's values was 0.63 eV off, against 1.03 eV for predicting no change, but among the metal oxides alone it was hardly better than predicting no change. Barriers for electrons failed the same check (1.6 eV off, no better than no change), and oxynitrides, the interface's own dipole and the other properties are unchecked.", "properties": {"barrier for holes": {"bar": "missed, with an error in a change of 0.63 eV, where 0.5 was allowed and predicting no change gives 1.03", "least_change_taken_as_resolved": "0.65 eV"}}, "failed": {"barrier for electrons": "an error in a change of 1.63 eV, against a bar of 0.50 and 1.60 for predicting no change"}}, "known_limit": "Against 12 measured cases on GaN and SiC, ten of this method's conduction edges were within about 0.8 eV, as often high as low. MgO's was about 3 eV too low, and that of an oxide of Al and Ti 1.5 eV too high. So a change in the barrier for electrons between insulators was no better than predicting none.", "caveats": ["By our own rule, a cell is partly crystallised if its cations' strongest Bragg peak is over half a perfect crystal's. Glassy ones have 0.15 to 0.4 of it, and some lie between.", "The hybrid's gaps of these glasses can miss those of real films by about 2 eV either way. Silica's is 9.9 eV against a measured 8.9 (Afanas'ev and Stesmans, 2000), and MgO's barriers on GaN are 2.3 eV for holes and 0.1 for electrons, against a measured 1.2 and 2.8 (Supardan and colleagues, 2019)."], "quench_ps": 13.8, "partly_crystallised": false, "density_g_cm3": 4.629, "optical_permittivity_zz": 3.593, "gap_ev": {"r2scan": 4.127, "hse06": 5.117, "dielectric_dependent_pbe0": 6.109, "dielectric_dependent_pbe0_with_vibrations": 6.064}, "cations": {"Al": {"anions_around": 4.0, "median_bond_angstrom": 1.76}, "Y": {"anions_around": 6.312, "median_bond_angstrom": 2.29}}, "largest_force_left_ev_angstrom": 0.027, "structure_from_learned_potential": {"lattice_angstrom": [[11.407, 0.0, 0.0], [0.0, 11.407, 0.0], [0.0, 0.0, 11.407]], "sites_fractional": [["O", 0.0097, 0.6601, 0.9892], ["Y", 0.4763, 0.4828, 0.5754], ["O", 0.1444, 0.6335, 0.7128], ["O", 0.1705, 0.8571, 0.924], ["Y", 0.8015, 0.7656, 0.5905], ["Y", 0.3648, 0.2765, 0.3264], ["O", 0.4901, 0.9415, 0.5919], ["Y", 0.0016, 0.5586, 0.5994], ["O", 0.5872, 0.1596, 0.7082], ["O", 0.6067, 0.289, 0.9209], ["Y", 0.2152, 0.0163, 0.8154], ["O", 0.567, 0.412, 0.1249], ["Y", 0.4301, 0.2372, 0.7972], ["O", 0.4887, 0.6418, 0.0462], ["O", 0.9692, 0.0206, 0.4096], ["Al", 0.5505, 0.7077, 0.779], ["Y", 0.9284, 0.0348, 0.6066], ["Y", 0.3106, 0.9663, 0.2426], ["O", 0.0782, 0.51, 0.1746], ["Y", 0.6222, 0.214, 0.5293], ["O", 0.4445, 0.6558, 0.4795], ["O", 0.7483, 0.0476, 0.8708], ["Y", 0.9454, 0.3636, 0.0959], ["Al", 0.3029, 0.1801, 0.0168], ["O", 0.907, 0.846, 0.8946], ["O", 0.9873, 0.8456, 0.5877], ["O", 0.6812, 0.5447, 0.2738], ["O", 0.5386, 0.8323, 0.8771], ["O", 0.6497, 0.4012, 0.5262], ["Y", 0.5416, 0.2219, 0.0903], ["Y", 0.6111, 0.963, 0.7393], ["O", 0.4707, 0.9823, 0.3594], ["Al", 0.1128, 0.5527, 0.0283], ["O", 0.8524, 0.6224, 0.4589], ["O", 0.0803, 0.4209, 0.957], ["O", 0.3864, 0.3061, 0.9872], ["O", 0.2565, 0.1147, 0.3907], ["O", 0.7025, 0.0892, 0.4011], ["O", 0.7457, 0.8448, 0.4056], ["Y", 0.7771, 0.7114, 0.2717], ["Y", 0.7864, 0.4482, 0.4079], ["Y", 0.8207, 0.6564, 0.9255], ["Al", 0.0628, 0.0932, 0.0983], ["O", 0.2503, 0.5944, 0.9745], ["O", 0.7934, 0.4942, 0.0391], ["O", 0.37, 0.086, 0.9116], ["Y", 0.1751, 0.5081, 0.3364], ["O", 0.3993, 0.6655, 0.7654], ["Y", 0.3238, 0.9974, 0.5358], ["Y", 0.0524, 0.7874, 0.773], ["O", 0.7629, 0.7632, 0.0841], ["O", 0.2248, 0.8803, 0.6732], ["O", 0.2355, 0.3171, 0.7771], ["O", 0.2499, 0.8577, 0.4116], ["O", 0.9435, 0.8194, 0.2538], ["O", 0.0578, 0.1933, 0.5717], ["O", 0.1212, 0.6478, 0.4603], ["Y", 0.539, 0.4783, 0.9384], ["Al", 0.7119, 0.446, 0.1584], ["O", 0.1538, 0.1504, 0.9842], ["O", 0.1287, 0.9771, 0.1768], ["O", 0.9383, 0.0172, 0.0479], ["Al", 0.5816, 0.0727, 0.3053], ["O", 0.1862, 0.3344, 0.3977], ["O", 0.0244, 0.2086, 0.19], ["Y", 0.0583, 0.2761, 0.8451], ["O", 0.6461, 0.6051, 0.8447], ["Al", 0.9466, 0.2995, 0.5916], ["Y", 0.2771, 0.7026, 0.5788], ["O", 0.6381, 0.0252, 0.1689], ["Y", 0.7491, 0.2268, 0.8199], ["O", 0.4283, 0.2928, 0.5171], ["O", 0.3536, 0.47, 0.2881], ["O", 0.5788, 0.758, 0.2608], ["Y", 0.4927, 0.586, 0.2263], ["O", 0.6189, 0.7528, 0.6481], ["O", 0.3019, 0.1254, 0.6744], ["Y", 0.2669, 0.5053, 0.7967], ["O", 0.5439, 0.221, 0.2918], ["Y", 0.823, 0.9876, 0.293], ["O", 0.2817, 0.4883, 0.5915], ["O", 0.3536, 0.1507, 0.1595], ["O", 0.9555, 0.3937, 0.4725], ["O", 0.806, 0.3527, 0.2345], ["O", 0.7705, 0.948, 0.6445], ["Y", 0.0797, 0.1775, 0.37], ["Y", 0.5836, 0.8432, 0.0833], ["Y", 0.3456, 0.7584, 0.9518], ["Y", 0.0603, 0.8316, 0.4089], ["O", 0.3894, 0.8643, 0.1048], ["Al", 0.8907, 0.9996, 0.8996], ["O", 0.8969, 0.661, 0.7272], ["O", 0.0052, 0.0496, 0.7951], ["O", 0.8201, 0.2178, 0.6234], ["O", 0.8954, 0.2564, 0.941], ["Y", 0.0154, 0.8352, 0.0688], ["Y", 0.2399, 0.2917, 0.5855], ["O", 0.4561, 0.4296, 0.7648], ["Y", 0.5496, 0.82, 0.4525], ["O", 0.9903, 0.3917, 0.7043]]}, "structure_after_r2scan": {"lattice_angstrom": [[11.379, -0.347, 0.253], [-0.347, 11.515, 0.111], [0.253, 0.111, 11.024]], "sites_fractional": [["O", 0.0058, 0.6667, 0.9864], ["Y", 0.5015, 0.4999, 0.5715], ["O", 0.1469, 0.619, 0.7265], ["O", 0.1741, 0.8683, 0.9352], ["Y", 0.8009, 0.7444, 0.6038], ["Y", 0.3845, 0.3009, 0.3068], ["O", 0.4836, 0.9106, 0.6097], ["Y", 0.0042, 0.5447, 0.6215], ["O", 0.5929, 0.1677, 0.6894], ["O", 0.6041, 0.2905, 0.9095], ["Y", 0.2175, 0.0304, 0.8184], ["O", 0.5446, 0.3882, 0.1444], ["Y", 0.4431, 0.2527, 0.7786], ["O", 0.4892, 0.6481, 0.0566], ["O", 0.9728, 0.0063, 0.4217], ["Al", 0.5484, 0.7032, 0.7744], ["Y", 0.9176, 0.0235, 0.6161], ["Y", 0.3112, 0.9741, 0.2414], ["O", 0.0474, 0.508, 0.1801], ["Y", 0.6296, 0.2209, 0.4984], ["O", 0.4439, 0.6635, 0.4532], ["O", 0.7651, 0.0613, 0.8415], ["Y", 0.9235, 0.3589, 0.1042], ["Al", 0.299, 0.2166, 0.0095], ["O", 0.912, 0.858, 0.8847], ["O", 0.9823, 0.8418, 0.6065], ["O", 0.6628, 0.5424, 0.2988], ["O", 0.544, 0.8329, 0.867], ["O", 0.6747, 0.4023, 0.5432], ["Y", 0.5457, 0.1985, 0.0796], ["Y", 0.6069, 0.98, 0.7401], ["O", 0.4682, 0.9647, 0.3629], ["Al", 0.0965, 0.5557, 0.0299], ["O", 0.8783, 0.6277, 0.4655], ["O", 0.0683, 0.4258, 0.9532], ["O", 0.3635, 0.3517, 0.9611], ["O", 0.2847, 0.119, 0.3967], ["O", 0.7006, 0.0602, 0.3893], ["O", 0.7673, 0.8285, 0.4103], ["Y", 0.7792, 0.7069, 0.2649], ["Y", 0.8064, 0.459, 0.4154], ["Y", 0.815, 0.6543, 0.9322], ["Al", 0.0545, 0.1076, 0.1028], ["O", 0.2403, 0.6004, 0.9859], ["O", 0.7671, 0.4968, 0.0564], ["O", 0.3766, 0.1183, 0.9152], ["Y", 0.153, 0.4922, 0.3399], ["O", 0.3943, 0.6668, 0.7722], ["Y", 0.3317, 0.9852, 0.535], ["Y", 0.0627, 0.7798, 0.7797], ["O", 0.7746, 0.7763, 0.0811], ["O", 0.2213, 0.8824, 0.6836], ["O", 0.2257, 0.3111, 0.7641], ["O", 0.2331, 0.8671, 0.4039], ["O", 0.954, 0.8125, 0.252], ["O", 0.0638, 0.1902, 0.5643], ["O", 0.1286, 0.6366, 0.4711], ["Y", 0.5353, 0.4774, 0.955], ["Al", 0.6845, 0.4386, 0.1841], ["O", 0.1513, 0.1679, 0.9859], ["O", 0.1277, 0.0126, 0.1945], ["O", 0.9332, 0.0195, 0.0558], ["Al", 0.5814, 0.0556, 0.2962], ["O", 0.1971, 0.3201, 0.3825], ["O", 0.0032, 0.2109, 0.2018], ["Y", 0.0488, 0.2739, 0.8439], ["O", 0.6433, 0.6174, 0.8547], ["Al", 0.9514, 0.2867, 0.5722], ["Y", 0.2854, 0.686, 0.5801], ["O", 0.6147, 0.0293, 0.1411], ["Y", 0.7577, 0.2482, 0.7958], ["O", 0.4483, 0.3154, 0.5045], ["O", 0.3353, 0.4857, 0.2794], ["O", 0.5975, 0.7722, 0.2605], ["Y", 0.4782, 0.6112, 0.2522], ["O", 0.609, 0.6913, 0.6236], ["O", 0.3204, 0.1256, 0.6669], ["Y", 0.2765, 0.4929, 0.8124], ["O", 0.5486, 0.2014, 0.2975], ["Y", 0.8429, 0.9793, 0.2956], ["O", 0.2996, 0.4896, 0.5946], ["O", 0.3549, 0.1779, 0.1498], ["O", 0.9798, 0.404, 0.4688], ["O", 0.7831, 0.3507, 0.2537], ["O", 0.7494, 0.9209, 0.6375], ["Y", 0.1036, 0.1502, 0.3615], ["Y", 0.5867, 0.8388, 0.075], ["Y", 0.3419, 0.7597, 0.9535], ["Y", 0.05, 0.809, 0.4216], ["O", 0.3912, 0.8645, 0.1076], ["Al", 0.8931, 0.009, 0.9], ["O", 0.8968, 0.6459, 0.741], ["O", 0.014, 0.0688, 0.7992], ["O", 0.8206, 0.1993, 0.5838], ["O", 0.8786, 0.2547, 0.9486], ["Y", 0.0114, 0.841, 0.0634], ["Y", 0.2558, 0.2847, 0.5706], ["O", 0.472, 0.4444, 0.761], ["Y", 0.5704, 0.8238, 0.4595], ["O", 0.9432, 0.3634, 0.7088]]}, "run_times": ["r²SCAN and HSE06 on the channel's crystal in our DFT code (8 atoms): 8 s on 16 vCPUs (Intel Xeon).", "melt, quench and vibrations of the glass with PET-MAD, 6 runs (100 atoms): 1,628 to 1,835 s each on 4 vCPUs (AMD EPYC, Intel Xeon).", "r²SCAN relaxation of the glass in our DFT code, 6 runs (100 atoms): 88 to 340 s each on 16 vCPUs (AMD EPYC, Intel Xeon).", "levels of the glass in our DFT code, once with HSE06 and twice with dielectric-dependent PBE0, 6 runs (100 atoms): 212 to 380 s each on 16 vCPUs (AMD EPYC, Intel Xeon).", "melt and quench of the insulator on the channel with PET-MAD, 10 runs (280 atoms): 792 to 1,312 s each on 16 vCPUs (AMD EPYC, Intel Xeon).", "r²SCAN relaxation of the stack in our DFT code, 10 runs (376 atoms): 216 to 580 s each on 16 vCPUs (AMD EPYC, Intel Xeon)."]}